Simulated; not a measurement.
{"formula": "YPd14Bi", "space_group": "P4/mmm", "property": "plasma frequency and Fermi velocity", "method": {"name": "r²SCAN", "program": "The DFT code and BoltzTraP2 26.3.1", "known_error": "In our tests on 28 metals, its plasma frequencies missed the measured ones by 13% in the median and were mostly too high, most of all in the magnets Fe and FeSn, at 1.7 and 2.6 times the measured."}, "notes": ["BoltzTraP2 interpolated the bands from 9516 irreducible k-points. The sums over the Fermi surface are at 300 K, without spin–orbit coupling. The plasma frequency is Drude's, unscreened. All electrons are taken to have one mean free path λ, which isn't calculated. Correlations that make electrons heavier are left out."], "values": {"plasma_frequency_eV": 3.09, "rms_fermi_velocity_1e5_m_per_s": 2.32, "resistivity_times_mean_free_path_1e-16_ohm_m2": 13.9, "lowest_plasma_frequency_eV": 2.78, "highest_plasma_frequency_eV": 3.24, "resistivity_times_mean_free_path_along_best_axis_1e-16_ohm_m2": 13.3, "resistivity_times_mean_free_path_along_worst_axis_1e-16_ohm_m2": 15.4}, "structure": {"cell": {"a": 5.687, "c": 7.926}, "sites": [["Y", "1a", 0, 0, 0], ["Pd", "1b", 0, 0, 0.5], ["Pd", "1d", 0.5, 0.5, 0.5], ["Pd", "2e", 0, 0.5, 0.5], ["Pd", "2f", 0, 0.5, 0], ["Pd", "8r", 0.2498, 0.2498, 0.2583], ["Bi", "1c", 0.5, 0.5, 0]], "relaxed_in": "r²SCAN", "starting_structure": "a calculated one from the Alexandria database"}, "ground_state": {"method": "r²SCAN", "program": "dft", "energy_above_hull_meV_per_atom": 27, "magnetic_order": "none"}, "notes_on_the_results": {"notes": ["The plasma frequency is 3.24 eV in the ab plane and 2.78 along c, with a root mean square of 3.09. On their own k-mesh, these sums have 1.09 states per eV and atom at the Fermi level.", "The resistivity times λ is 13.3 × 10⁻¹⁶ Ω m² in the ab plane and 15.4 along c, with a harmonic mean of 13.9."]}, "run_times": {"this_property": ["r²SCAN single point with band energies, 37 runs (16 atoms, 245 k-points): from 16 s (bands at 39 k-points) to 78 s (bands at 320 k-points) on 16 vCPUs, summing to 26 min.", "BoltzTraP2, band interpolation and Boltzmann transport, 5 runs (16 atoms): from 3 s (14 bands, 39 irreducible k-points) to 24 s (15 bands, 1,305 irreducible k-points) on 4 vCPUs (AMD EPYC), summing to 46 s.", "BoltzTraP2, band interpolation and Boltzmann transport, 2 runs (16 atoms, 15 bands): 58 s (3,468 irreducible k-points) and 8.1 min (9,516 irreducible k-points) on 32 vCPUs.", "Together these used 12 vCPU-hours."]}}